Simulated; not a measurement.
{"formula": "La2Pt5Ge", "space_group": "Cm", "property": "orbital make-up of the electronic states", "method": {"name": "r²SCAN, with Löwdin's projections of the states", "program": "our DFT code", "known_error": "In our tests on 61 crystals, our DFT code and VASP agreed within 0.05 eV on a centre and 1 point on a share nine times in ten, but another choice of orbitals often changes a share by 10 to 60% of itself, and typically moves a centre by 0.1 eV, or by 0.3 for an early metal's d and 0.7 for a metal's p."}, "notes": ["Our DFT code projects the states on free atoms' orbitals, made orthogonal by Löwdin's method, and our own script averages over energy, so counts and shares are approximate.", "A shell's centre is the mean energy of the middle 80% of its filled states, over all its element's atoms, and its marks are the means around their 10% and 90% points. Its count includes its share of the bonds, so a formally empty shell has one too.", "Energies are from the Fermi level, and states are counted down to −12 eV, or −17 for La 5d, Ge 4s and Ge 4p. A shell may have gaps between its marks, so its centre is a mean and needn't be a level. Weight in a distant band can pull a mark far out, and the centre too.", "Densities of states are of both spins, and are converged to about 5%, except beside narrow peaks and in dips. Those at the Fermi level are averaged over about 0.1 eV, so beside a steep edge they take in its tail.", "The rest of the states lies in shells that aren't named, such as most elements' outer s, or in no orbital, as between the atoms. Most metals' empty p shells aren't projected on, so their neighbours' counts and shares take in part of that weight.", "The d shell of La is wide enough to take in part of the neighbours' states, so its weight in the filled states and at the Fermi level can be too high.", "The f shell of La is empty in the free atom, so its count is mixed in from other states, and its weight in the filled states and at the Fermi level depends much on the projection.", "These states are calculated without spin–orbit coupling, which would split Pt 5d."], "values": {"filled_shells": {"La 5d": {"electrons_per_atom": 2.0, "centre_eV": -3.44, "lower_mark_eV": -6.1, "upper_mark_eV": -0.7}, "La 4f": {"electrons_per_atom": 0.2, "centre_eV": -2.74, "lower_mark_eV": -4.9, "upper_mark_eV": -0.8}, "Pt 5d": {"electrons_per_atom": 9.0, "centre_eV": -3.47, "lower_mark_eV": -5.3, "upper_mark_eV": -1.8}, "Ge 4s": {"electrons_per_atom": 1.4, "centre_eV": -9.81, "lower_mark_eV": -10.6, "upper_mark_eV": -3.9}, "Ge 4p": {"electrons_per_atom": 2.8, "centre_eV": -4.16, "lower_mark_eV": -6.6, "upper_mark_eV": -1.0}}, "states_at_the_fermi_level_per_eV_per_atom": 0.4, "mean_states_per_eV_per_atom_in_ranges_from_the_fermi_level": {"−1.5 to 0 eV": 0.37, "−0.3 to 0 eV": 0.36, "0 to 0.3 eV": 0.38, "0 to 1.5 eV": 0.5}, "shares_at_the_fermi_level_percent": {"Pt 5d": 31, "La 5d": 27, "Ge 4p": 12, "La 4f": 3, "Ge 4s": 2, "the rest": 25}, "states_at_the_fermi_level_per_eV_per_atom_of_its_element": {"La 5d": 0.43, "La 4f": 0.051, "Pt 5d": 0.2, "Ge 4s": 0.067, "Ge 4p": 0.37}}, "structure": {"cell": {"a": 10.317, "b": 5.655, "c": 6.782, "beta": 120.96}, "sites": [["La", "2a", 0, 0, 0], ["La", "2a", 0.4516, 0, 0.3985], ["Pt", "2a", 0.0135, 0, 0.5325], ["Pt", "4b", 0.2259, 0.2436, 0.9111], ["Pt", "4b", 0.2402, 0.2452, 0.5123], ["Ge", "2a", 0.7488, 0, 0.2181]], "relaxed_in": "r²SCAN", "starting_structure": "a calculated one from the Alexandria database"}, "ground_state": {"method": "r²SCAN", "program": "our DFT code", "energy_above_hull_meV_per_atom": 74, "magnetic_order": "none"}, "notes_on_the_results": {"notes": ["Within 1.5 eV of the Fermi level the density of states, per eV and atom and averaged over about 0.1 eV, is highest (0.79) at the lower end of that range. Within 1.5 eV of the Fermi level it is lowest (0.28) at −1.10 eV."]}, "run_times": {"this_property": ["Our DFT code, r²SCAN single point with density of states (8 atoms, 8×8×8 k-mesh, 15×15×15 k-mesh for the density of states): 95 s on 16 vCPUs (AMD EPYC)."]}}